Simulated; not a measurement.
{"formula": "Y2Pt3CuAl4", "space_group": "P-4m2", "property": "orbital make-up of the electronic states", "method": {"name": "r²SCAN, with Löwdin's projections of the states", "program": "our DFT code", "known_error": "In our tests on 61 crystals, our DFT code and VASP agreed within 0.05 eV on a centre and 1 point on a share nine times in ten, but another choice of orbitals often changes a share by 10 to 60% of itself, and typically moves a centre by 0.1 eV, or by 0.3 for an early metal's d and 0.7 for a metal's p."}, "notes": ["Our DFT code projects the states on free atoms' orbitals, made orthogonal by Löwdin's method, and our own script averages over energy, so counts and shares are approximate.", "A shell's centre is the mean energy of the middle 80% of its filled states, over all its element's atoms, and its marks are the means around their 10% and 90% points. Its count includes its share of the bonds, so a formally empty shell has one too.", "Energies are from the Fermi level, and states are counted down to −12 eV, or −17 for Y 4d and Al 3p. A shell may have gaps between its marks, so its centre is a mean and needn't be a level. Weight in a distant band can pull a mark far out, and the centre too.", "Densities of states are of both spins, and are converged to about 5%, except beside narrow peaks and in dips. Those at the Fermi level are averaged over about 0.1 eV, so beside a steep edge they take in its tail.", "The rest of the states lies in shells that aren't named, such as most elements' outer s, or in no orbital, as between the atoms. Most metals' empty p shells aren't projected on, so their neighbours' counts and shares take in part of that weight.", "The d shell of Y is wide enough to take in part of the neighbours' states, so its weight in the filled states and at the Fermi level can be too high.", "These states are calculated without spin–orbit coupling, which would split Pt 5d."], "structure": {"cell": {"a": 4.178, "c": 10.365}, "sites": [["Y", "2g", 0, 0.5, 0.248], ["Pt", "1a", 0, 0, 0], ["Pt", "2g", 0, 0.5, 0.637], ["Cu", "1b", 0.5, 0.5, 0], ["Al", "1c", 0.5, 0.5, 0.5], ["Al", "1d", 0, 0, 0.5], ["Al", "2g", 0, 0.5, 0.8738]], "relaxed_in": "r²SCAN", "starting_structure": "a calculated one from the Alexandria database"}, "values": {"filled_shells": {"Y 4d": {"electrons_per_atom": 1.9, "centre_eV": -2.51, "lower_mark_eV": -6.3, "upper_mark_eV": -0.2}, "Pt 5d": {"electrons_per_atom": 9.1, "centre_eV": -3.97, "lower_mark_eV": -5.3, "upper_mark_eV": -2.4}, "Cu 3d": {"electrons_per_atom": 9.7, "centre_eV": -3.36, "lower_mark_eV": -4.4, "upper_mark_eV": -2.6}, "Al 3p": {"electrons_per_atom": 2.3, "centre_eV": -3.31, "lower_mark_eV": -6.8, "upper_mark_eV": -0.4}}, "states_at_the_fermi_level_per_eV_per_atom": 0.62, "mean_states_per_eV_per_atom_in_ranges_from_the_fermi_level": {"−1.5 to 0 eV": 0.48, "−0.3 to 0 eV": 0.64, "0 to 0.3 eV": 0.53, "0 to 1.5 eV": 0.41}, "shares_at_the_fermi_level_percent": {"Al 3p": 39, "Y 4d": 33, "Pt 5d": 15, "Cu 3d": 2, "the rest": 12}, "states_at_the_fermi_level_per_eV_per_atom_of_its_element": {"Y 4d": 1.02, "Pt 5d": 0.31, "Cu 3d": 0.13, "Al 3p": 0.6}}, "ground_state": {"method": "r²SCAN", "program": "our DFT code", "energy_above_hull_meV_per_atom": 29, "magnetic_order": "none"}, "notes_on_the_results": {"notes": ["Within 1.5 eV of the Fermi level the density of states, per eV and atom and averaged over about 0.1 eV, is highest (0.66) at −0.10 eV. It stays above half of that from −1.58 to +1.13 eV, which reaches beyond those 1.5 eV. Within 1.5 eV of the Fermi level it is lowest (0.30) at +1.30 eV."]}, "run_times": {"this_property": ["Our DFT code, r²SCAN single point with density of states (10 atoms, 324 k-points, 1,792-point k-mesh for the density of states): 26 s on 16 vCPUs (AMD EPYC)."]}}